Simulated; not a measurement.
{"formula": "Ca2B2O5", "space_group": "P2_1/c", "property": "surface energy and band edges", "of": {"face": "(1 0 -3)", "termination": "O (out of CaBO4), with CaBO at 0.64 Å, CaBO3 (out of CaBO4) at 1.00 Å and CaBO4 at 1.47 Å beneath it as cut"}, "method": {"name": "r²SCAN on a slab, with HSE06 for the band edges that are marked so", "program": "dft", "known_error": "In our tests on ten faces, ionisation energies were on average 0.4 eV off in HSE06 and 0.8 in r²SCAN, and up to 1.1 and 1.7 too low (MgO), and seven faces' affinities 0.3 and 0.4 eV off on average, and up to 0.9 and 1.2; the surface energy is untested."}, "notes": ["The band edges are the crystal's own, and leave out the face's states in the gap.", "The cut isn't flat, but goes round some atoms.", "The cut breaks 11.7 Ca–O (2.29 to 2.42 Å) bonds per nm², for the two new faces together.", "The slab is bare and stoichiometric. A learned potential (PET-OMat) chose its cut and starting positions, from which r²SCAN relaxed it, with its middle held. A reconstruction may have been missed.", "The remaining notes are on the crystal's structure and ground state.", "The gap in r²SCAN is typically 20 to 30% too narrow, by our tests."], "caution": "Some of these results are doubtful; see the notes after them.", "values": {"surface_energy_J_per_m2": 0.61, "ionisation_energy_eV": 6.04, "electron_affinity_eV": 0.67, "ionisation_energy_hse06_eV": 6.88, "electron_affinity_hse06_eV": 0.35, "gap_at_face_eV": 4.68, "filled_surface_states_above_valence_top_eV": 0.29, "empty_surface_states_below_conduction_bottom_eV": 0.4, "tensile_surface_stress_averaged_over_directions_N_per_m": 0.3, "outer_atoms_move_out_from_slab_middle_A": {"O": 0.07}}, "structure": {"cell": {"a": 3.543, "b": 6.344, "c": 19.254, "beta": 92.43}, "sites": [["Ca", "4e", 0.2136, 0.0535, 0.2893], ["Ca", "4e", 0.2517, 0.1905, 0.562], ["B", "4e", 0.3231, 0.7496, 0.0824], ["B", "4e", 0.3368, 0.5362, 0.3436], ["O", "4e", 0.2123, 0.7369, 0.3521], ["O", "4e", 0.259, 0.6919, 0.0152], ["O", "4e", 0.2659, 0.6117, 0.1349], ["O", "4e", 0.2982, 0.0733, 0.7831], ["O", "4e", 0.4684, 0.5464, 0.5962]], "relaxed_in": "r²SCAN", "starting_structure": "a measured one from the Crystallography Open Database", "slab": {"atoms": 216, "thickness_A": 18.9, "surface_cell": {"a": 6.34, "b": 21.59, "gamma": 90.0}}}, "ground_state": {"method": "r²SCAN", "program": "dft", "energy_above_hull_meV_per_atom": 0, "magnetic_order": "none"}, "notes_on_the_results": {"notes": ["The lowest of the face's empty states lies only 1.07 eV under the vacuum level, and so may reach well outside the face.", "Another cut of this face gives 0.62 J/m²."]}, "run_times": {"this_property": ["The learned potential PET-OMat, first guess at the structure, which DFT may not use (36 atoms): 13 s on 4 vCPUs (AMD EPYC).", "The learned potential PET-OMat, screening and relaxations of candidate slabs, 5 runs: from 17 s (at most 128 atoms) to 16 min (at most 128 atoms, 8 faces) on 16 vCPUs (AMD EPYC), summing to 40 min.", "r²SCAN relaxation in a fixed cell, 8 runs (cell with vacuum): from 16 s (36 atoms, 15 k-points, 6 steps) to 2.0 min (216 atoms, 3 k-points, 6 steps) on 16 vCPUs (AMD EPYC), summing to 8.9 min.", "r²SCAN single point, 13 runs: from 11 s (36 atoms, 48 k-points) to 2.2 min (216 atoms, 4 k-points, cell with vacuum) on 16 vCPUs (AMD EPYC), summing to 11 min.", "r²SCAN single point, 2 runs (36 atoms): 17 s (8 k-points, cell with vacuum) and 23 s (32 k-points) on 4 vCPUs (AMD EPYC).", "r²SCAN single point with band energies, 4 runs (cell with vacuum): from 74 s (72 atoms, 24 k-points, bands at 38 k-points) to 7.1 min (216 atoms, 4 k-points, bands at 10 k-points) on 16 vCPUs (AMD EPYC), summing to 17 min.", "r²SCAN single point with band energies, 2 runs (36 atoms, 18 k-points, bands at 1 k-point): 16 to 17 s each on 4 vCPUs (AMD EPYC).", "HSE06 single point with band energies (36 atoms, 18 k-points, bands at 1 k-point): 19 s on 16 vCPUs (AMD EPYC).", "HSE06 single point, 4 runs (cell with vacuum): from 42 s (36 atoms, 8 k-points) to 2.9 min (144 atoms, 2 k-points) on 16 vCPUs (AMD EPYC), summing to 8.6 min.", "Together these used 23 vCPU-hours.", "These runs were for 4 cuts of its faces together."]}}